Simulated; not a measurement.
{"material": "P4₂/mnm RuO₂(101) on P6₃/mmc Ti₂AlC(0001)", "family": "joints between two conductors", "design": {"substrate": "Ti2AlC", "film": "RuO2", "fit": 1}, "method": "One abrupt interface between two stoichiometric slabs in vacuum, at 0 K, with the film strained to the substrate. Indices are on the axes of each space group's standard setting. Each crystal was relaxed beforehand in r²SCAN+rVV10 in VASP. The learned potential PET-MAD ranked its faces and endings, and with D3 chose the arrangement, and but for magnetic metals and some other magnets set the film's thinning and inner displacements and each slab's far face, which DFT holds as they are. r²SCAN+rVV10 in our DFT code (PAW, 480 eV, dipole correction) relaxed up to 6 Å on each side of the interface, and the same atoms of each slab alone, for up to three pairs of endings. The values are those of the pair with the highest work of separation less the cost of its two cuts, which is the potential's less what the bare slabs gain in DFT.", "check_against_measurements": {"summary": "The works were compared with published values for 30 pairs. The 6 pairs of solid elements, whose values rest on estimated surface energies, were 0.27 J/m² off (root mean square), but the 24 of a metal on a carbide, nitride or boride, mostly measured as liquid drops and then raised by 28% (the median by which the solid metals' calculated surface energies exceed their liquids' measured surface tensions), were 1.3 J/m² too high on average, and their differences hardly beat predicting none (1.15 against 1.26 J/m²). The work functions of 41 faces, nearly all of elements, were 0.31 eV off, and 0.11 eV too low on average. Works between other compounds, and the distance, are unchecked. About a fifth of the library was added after this comparison: most of its magnets, ordered alloys and semimetals, every crystal of over 24 atoms, and those with Pr, Nd or a noble gas.", "properties": {"work of separation": {"bar": "missed, with an error in a change of 1.18 J/m², against a bar of 0.45 and 1.44 for predicting no change", "least_change_taken_as_resolved": "1.45 J/m²"}, "contact potential": {"bar": "missed, with an error in a change of 0.41 eV, against a bar of 0.30 and 0.82 for predicting no change", "least_change_taken_as_resolved": "0.45 eV"}}}, "warnings": ["Nothing tests how far the two crystals would react in time, or whether this interface could be grown. Other faces, endings or oxygen contents can give very different values."], "substrate": {"formula": "Ti2AlC", "space_group": "P6_3/mmc", "lattice_lengths_A": [3.052, 3.052, 13.682], "face": "(0001)", "cells_in_the_ending": 1, "outer_planes_before_relaxing": "Ti, C at 1.1 Å, Ti at 2.3 Å", "on_the_relaxed_bare_face": "each element's outermost atom lies at a depth of 0.0 Å for Ti, 1.1 Å for C and 4.6 Å for Al", "bare_work_function_eV": 4.82}, "film": {"formula": "RuO2", "space_group": "P4_2/mnm", "lattice_lengths_A": [4.469, 4.469, 3.11], "face": "(101)", "cells_in_the_ending": 1, "outer_planes_before_relaxing": "O₂, Ru₂ at 0.8 Å, O₂ at 1.6 Å, O₂ at 2.6 Å", "on_the_relaxed_bare_face": "each element's outermost atom lies at a depth of 0.0 Å for O and 0.7 Å for Ru", "note": "The lattice lengths are the unstrained crystal's, and the bare levels the strained film's.", "bare_work_function_eV": 5.31}, "fit": "2 cells of RuO₂(101) on 6 of Ti₂AlC(0001), with [10-1] along [1-100], in 48.4 Å² and 108 atoms; the film is strained by +2.5% and −2.9% in the plane and −0.1% along its normal", "values": {"work_of_separation_J_per_m2": 5.88, "shortest_distance_across_A": 1.9, "contact_potential_eV": 0.49}, "standard_errors": {}, "definitions": {"work_of_separation_J_per_m2": "The energy to part the interface into two relaxed slabs, with the film still strained.", "shortest_distance_across_A": "The shortest distance between an atom of the substrate and one of the film.", "contact_potential_eV": "The film's work function less the substrate's, on the bare faces that join."}, "search": ["the learned potential PET-MAD, with D3's dispersion, relaxed 32 placings of 2 pairs of endings, and has a work of separation of 6.10 J/m² for this one", "Ti₂AlC ends, before relaxing and in one cell of its face, in Ti, C at 1.1 Å, Ti at 2.3 Å", "RuO₂ ends, before relaxing and in one cell of its face, in O₂, Ru₂ at 0.8 Å, O₂ at 1.6 Å, O₂ at 2.6 Å"], "other_endings": [], "bonding": "shortest distance across 1.90 Å (O–Ti, the film's atom first); contacts within 1.17 times their covalent radii and 0.7 Å of both atoms' shortest: O–Ti 20.7 per nm² at 1.90–2.20 Å, Ru–Ti 8.3 per nm² at 2.47–2.74 Å", "structure": {"cell_A": [[0.0, 5.286, 0.0], [-9.156, 0.0, 0.0], [0.0, 0.0, 38.4]], "symbols": "Al Ti C Ti Al Ti C Ti Al Ti C Ti Al Ti C Ti Al Ti C Ti Al Ti C Ti Al Ti C Ti Al Ti C Ti Al Ti C Ti Al Ti C Ti Al Ti C Ti Al Ti C Ti O O Ru Ru O O O O Ru Ru O O O O Ru Ru O O O O Ru Ru O O O O Ru Ru O O O O Ru Ru O O O O Ru Ru O O O O Ru Ru O O O O Ru Ru O O O O Ru Ru O O", "substrate_atoms": 48, "positions_from_the_learned_potential_A": [[-6.1, 1.76, 7.01], [-4.58, 0.88, 9.24], [-6.1, 5.29, 10.41], [-6.1, 1.76, 11.55], [-4.58, 0.88, 13.8], [-6.07, 1.73, 16.15], [-6.09, 5.24, 17.27], [-4.45, 0.79, 18.55], [-7.62, 4.4, 7.01], [-6.1, 3.52, 9.24], [-7.63, 2.64, 10.41], [-7.63, 4.4, 11.55], [-6.1, 3.52, 13.8], [-7.59, 4.4, 16.05], [-7.64, 2.64, 17.17], [-6.23, 3.43, 18.55], [-3.05, 1.76, 7.01], [-1.52, 0.88, 9.24], [-3.05, 5.29, 10.41], [-3.05, 1.76, 11.55], [-1.53, 0.88, 13.8], [-3.09, 1.76, 16.05], [-3.04, 5.28, 17.17], [-1.49, 0.97, 18.28], [-4.57, 4.4, 7.01], [-3.05, 3.52, 9.24], [-4.58, 2.64, 10.41], [-4.58, 4.4, 11.55], [-3.05, 3.52, 13.8], [-4.6, 4.37, 16.14], [-4.58, 2.6, 17.27], [-3.0, 3.46, 18.39], [-9.15, 1.76, 7.01], [-7.63, 0.88, 9.24], [-9.15, 5.29, 10.41], [-9.15, 1.76, 11.55], [-7.63, 0.88, 13.8], [-9.13, 1.78, 16.0], [-0.0, 0.03, 17.08], [-7.68, 0.82, 18.39], [-1.52, 4.4, 7.01], [-9.15, 3.52, 9.24], [-1.52, 2.64, 10.41], [-1.52, 4.4, 11.55], [0.0, 3.52, 13.8], [-1.54, 4.42, 16.0], [-1.52, 2.67, 17.08], [-0.03, 3.61, 18.28], [-1.0, 1.97, 31.39], [-0.53, 4.61, 31.39], [-8.88, 0.83, 30.67], [-1.8, 3.48, 30.67], [-2.78, 5.13, 29.96], [-3.33, 2.48, 29.95], [-1.08, 3.65, 28.9], [-0.45, 1.0, 28.9], [-8.76, 2.63, 28.17], [-1.93, 5.28, 28.17], [-2.74, 1.61, 27.4], [-3.37, 4.25, 27.4], [-1.1, 0.15, 26.37], [-0.43, 2.79, 26.37], [-8.78, 4.41, 25.62], [-1.91, 1.77, 25.62], [-2.73, 3.39, 24.87], [-3.37, 0.75, 24.88], [-1.09, 1.92, 23.83], [-0.45, 4.56, 23.83], [-8.78, 0.9, 23.07], [-1.91, 3.54, 23.07], [-2.73, 5.18, 22.38], [-3.37, 2.53, 22.36], [-1.13, 3.56, 21.25], [-0.4, 0.92, 21.25], [-8.85, 2.53, 20.49], [-1.84, 5.17, 20.49], [-2.78, 1.66, 19.6], [-3.65, 4.54, 19.84], [-5.58, 1.97, 31.39], [-5.1, 4.61, 31.39], [-4.3, 0.83, 30.67], [-6.38, 3.48, 30.67], [-7.36, 5.13, 29.96], [-7.91, 2.48, 29.95], [-5.66, 3.65, 28.9], [-5.03, 1.0, 28.9], [-4.18, 2.63, 28.17], [-6.51, 5.28, 28.17], [-7.32, 1.61, 27.4], [-7.95, 4.25, 27.4], [-5.68, 0.15, 26.37], [-5.01, 2.79, 26.37], [-4.2, 4.41, 25.62], [-6.49, 1.77, 25.62], [-7.32, 3.39, 24.88], [-7.95, 0.75, 24.87], [-5.65, 1.92, 23.84], [-5.03, 4.56, 23.84], [-4.17, 0.89, 23.08], [-6.52, 3.53, 23.08], [-7.32, 5.17, 22.35], [-7.96, 2.53, 22.38], [-5.7, 3.72, 21.31], [-4.99, 1.07, 21.3], [-4.25, 2.72, 20.57], [-6.44, 0.08, 20.57], [-7.04, 1.89, 19.84], [-7.9, 4.3, 19.6]], "relaxed_positions_A": [[-6.1, 1.76, 7.01], [-4.58, 0.88, 9.24], [-6.1, 5.29, 10.41], [-6.1, 1.76, 11.55], [-4.58, 0.88, 13.8], [-6.08, 1.74, 16.16], [-6.1, 5.25, 17.3], [-4.44, 0.81, 18.58], [-7.62, 4.4, 7.01], [-6.1, 3.52, 9.24], [-7.63, 2.64, 10.41], [-7.63, 4.4, 11.55], [-6.1, 3.52, 13.8], [-7.58, 4.41, 16.04], [-7.64, 2.65, 17.18], [-6.24, 3.46, 18.58], [-3.05, 1.76, 7.01], [-1.52, 0.88, 9.24], [-3.05, 5.29, 10.41], [-3.05, 1.76, 11.55], [-1.53, 0.88, 13.8], [-3.1, 1.76, 16.04], [-3.04, 5.29, 17.18], [-1.5, 0.97, 18.29], [-4.57, 4.4, 7.01], [-3.05, 3.52, 9.24], [-4.58, 2.64, 10.41], [-4.58, 4.4, 11.55], [-3.05, 3.52, 13.8], [-4.6, 4.38, 16.16], [-4.58, 2.61, 17.3], [-2.99, 3.46, 18.4], [-9.15, 1.76, 7.01], [-7.63, 0.88, 9.24], [-9.15, 5.29, 10.41], [-9.15, 1.76, 11.55], [-7.63, 0.88, 13.8], [-9.12, 1.78, 16.01], [-0.01, 0.03, 17.09], [-7.69, 0.82, 18.4], [-1.52, 4.4, 7.01], [-9.15, 3.52, 9.24], [-1.52, 2.64, 10.41], [-1.52, 4.4, 11.55], [0.0, 3.52, 13.8], [-1.56, 4.43, 16.01], [-1.51, 2.67, 17.09], [-0.02, 3.61, 18.29], [-1.0, 1.96, 31.42], [-0.52, 4.6, 31.43], [-8.88, 0.83, 30.71], [-1.8, 3.47, 30.71], [-2.78, 5.12, 29.99], [-3.33, 2.48, 29.99], [-1.08, 3.64, 28.93], [-0.45, 1.0, 28.94], [-8.75, 2.63, 28.21], [-1.93, 5.27, 28.21], [-2.74, 1.61, 27.44], [-3.37, 4.25, 27.44], [-1.1, 0.14, 26.41], [-0.43, 2.78, 26.41], [-8.78, 4.41, 25.66], [-1.91, 1.77, 25.66], [-2.73, 3.4, 24.91], [-3.37, 0.76, 24.92], [-1.08, 1.91, 23.86], [-0.45, 4.56, 23.86], [-8.77, 0.9, 23.11], [-1.91, 3.54, 23.11], [-2.75, 5.17, 22.42], [-3.37, 2.53, 22.41], [-1.14, 3.58, 21.28], [-0.39, 0.94, 21.28], [-8.87, 2.55, 20.5], [-1.81, 5.2, 20.5], [-2.8, 1.66, 19.59], [-3.6, 4.51, 19.86], [-5.58, 1.96, 31.42], [-5.1, 4.6, 31.43], [-4.3, 0.83, 30.71], [-6.38, 3.47, 30.71], [-7.35, 5.12, 29.99], [-7.91, 2.48, 29.99], [-5.66, 3.64, 28.93], [-5.03, 1.0, 28.94], [-4.18, 2.63, 28.21], [-6.51, 5.27, 28.21], [-7.31, 1.61, 27.44], [-7.95, 4.25, 27.44], [-5.67, 0.14, 26.41], [-5.01, 2.78, 26.41], [-4.2, 4.41, 25.66], [-6.49, 1.77, 25.66], [-7.31, 3.4, 24.92], [-7.95, 0.76, 24.91], [-5.65, 1.92, 23.87], [-5.04, 4.57, 23.87], [-4.19, 0.9, 23.11], [-6.5, 3.55, 23.11], [-7.31, 5.18, 22.41], [-7.94, 2.53, 22.41], [-5.7, 3.71, 21.32], [-4.98, 1.06, 21.32], [-4.29, 2.71, 20.54], [-6.4, 0.07, 20.54], [-7.08, 1.87, 19.86], [-7.88, 4.31, 19.59]], "largest_force_eV_per_A": 0.076}, "run_times": ["structure search with the learned potential PET-MAD and D3 (108 atoms): 170 s on 16 vCPUs (AMD EPYC).", "r²SCAN+rVV10 relaxation of a slab in our DFT code, 3 runs (48 to 108 atoms): 61 to 237 s each on 16 vCPUs (AMD EPYC).", "r²SCAN+rVV10 single point of a slab in our DFT code, 3 runs (48 to 108 atoms): 37 to 226 s each on 16 vCPUs (AMD EPYC, Intel Xeon)."]}